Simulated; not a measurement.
{"title": "Diffusion of Sn through CoSi₂, by Si vacancies", "series": ["Guests in CoSi₂, on the Si site", "Sn in silicides, on a non-metal's site"], "method": "Plane-wave PAW DFT in our DFT code, in a neutral periodic cell of the ideal crystal, of fixed size, at 0 K, with no zero-point energy or spin–orbit coupling. The learned potential PET-OMat-S 1.0 proposed starting structures, and gives none of the values. r²SCAN relaxed them with quicker settings: a 2×2×2 k-mesh, a smearing of 0.2 eV, coarser grids, larger cores for a host's late metals, and plane waves that fade out around 390 eV. r²SCAN's energies are single points at those structures, on a 5×5×5 mesh (interpolated from a coarser one) with that cutoff at 510 eV and a search for lower electronic and magnetic states, and are extrapolated from a smearing of 0.1 eV to none. PBEsol, RPBE and optB86b-vdW gave single points on the coarse mesh, with spin only where r²SCAN has moments and with those structures stretched to each one's own lattice, and take r²SCAN's correction for the mesh.", "search": "The potential found 23 forms and tried 114 paths between them. r²SCAN then made 16 relaxations, screened the saddles that could matter by single points, and made 11 climbing-image elastic bands, from bent starts. No saddle's vibrations were calculated. The search allows one vacancy, within 4.8 Å of the guest, and at most one host atom on a wrong site, so it leaves out clusters of vacancies. This is diffusion through the perfect lattice, while in a real film grain boundaries are often much faster.", "definitions": "The migration barrier is the highest saddle of the lowest path found on which the guest can travel without end, over the defect's lowest form. The pair has to travel as a whole, so the vacancy must also get round the guest, or leave it and come back. A binding energy is positive where the two attract. The activation energies are the highest saddle over the lone guest on its site, with and without the cost of making the vacancy, and hold at low temperature while few guests are paired. But where a vacancy costs less than the binding energy, most guests on these sites are paired in equilibrium, so the one with equilibrium vacancies counts from the pair, and equals the migration barrier. Clusters aren't allowed for. A guest that prefers another sort of site has to pay that difference too. A removed host atom goes to a reservoir at either of two limits. Each is where the host meets that pure element (hexagonal close-packed Co; diamond-cubic Si) or, if that comes first, where the other element's vacancies cost nothing. Each method has its own limits, which are named as in r²SCAN. These are outer bounds, which ignore antisites, the host's other compounds and any that the guest would form. A relaxation volume is by how much the defect would swell a free crystal, and directions are on the conventional cell's three axes.", "known_errors": "Against measurements, the main method's activation energies with equilibrium vacancies, taken at a pure element's chemical potential or midway between the two and not at these records' narrower limits, were 51% off on average (2.25 eV, and at worst 101% too high, for Mo in MoSi₂) for 10 cases in TiC, ZrC, NbC, NiAl, MoSi₂, TiSi₂, CoSi₂ and TiN, and 9 were too high. That misses our mark for the values. The other functionals erred alike. The cell's size and the search's limits explain a part. The rest, which wasn't tested, is probably that real samples are off stoichiometry, and diffuse by clusters of defects or along boundaries. So diffusion in a real film may be many decades faster. The barrier wasn't checked apart from the other terms. In tests, a final mesh 1.6 times as dense moved 9 barriers by 0.01 eV on average (0.4% of their size, and 0.03 eV at most), and 21 vacancies' formation energies by 0.03 eV on average (1.4% of their size, and 0.13 eV at most). Cells of twice the size moved 14 barriers by 0.09 eV on average (3.0% of their size, and 0.39 eV at most), and 12 vacancies' formation energies by 0.07 eV on average (2.3% of their size, and 0.29 eV at most). VASP in our DFT code's place moved 7 barriers by 0.01 eV on average (0.3% of their size, and 0.02 eV at most), and 4 vacancies' formation energies by 0.01 eV on average (0.3% of their size, and 0.02 eV at most). The search can miss a lower path or form. Of 53 routes that a test searched again, twice as hard and with other potentials, 4 ended with a saddle or a resting form over 0.1 eV lower, and 2 with one that much higher, by up to 23% of the barrier. Binding energies are less sure in proportion. The denser mesh moved 7 of them by 0.03 eV on average (9% of their size, and 0.06 eV at most), and the larger cells moved 10 by 0.04 eV (10%, and 0.14 eV at most).", "doubts": ["Some of these results are doubtful; see the notes after them."], "host": {"name": "CoSi₂", "structure": "fluorite", "space_group": "Fm-3m (225)", "r²SCAN lattice constants, Å": [5.316, 5.316, 5.316], "r²SCAN bulk modulus, GPa": 197, "supercell": "192 sites, at least 15.04 Å from their images", "formation energy, eV per atom": {"r²SCAN": -0.41, "PBEsol": -0.58, "RPBE": -0.41, "optB86b-vdW": -0.45}, "r²SCAN mean Bader charges, e": {"Co": -1.16, "Si": 0.58}, "r²SCAN chemical potentials, in eV from the pure elements'": {"Co-rich": {"Co": 0.0, "Si": -0.62}, "Si-rich": {"Co": -1.23, "Si": 0.0}}}, "values": {"migration barrier, eV": {"r²SCAN": 1.52, "PBEsol": 1.41, "RPBE": 1.31, "optB86b-vdW": 1.34}, "vacancy's formation energy, eV": {"against pure Si": {"r²SCAN": 2.34, "PBEsol": 2.58, "RPBE": 2.0, "optB86b-vdW": 2.21}, "Co-rich": {"r²SCAN": 1.73, "PBEsol": 1.71, "RPBE": 1.38, "optB86b-vdW": 1.54}, "Si-rich": {"r²SCAN": 2.34, "PBEsol": 2.58, "RPBE": 2.0, "optB86b-vdW": 2.21}}, "activation energy with equilibrium vacancies, eV": {"Co-rich": {"r²SCAN": 2.99, "PBEsol": 2.73, "RPBE": 2.48, "optB86b-vdW": 2.64}, "Si-rich": {"r²SCAN": 3.6, "PBEsol": 3.6, "RPBE": 3.09, "optB86b-vdW": 3.31}}, "binding energy of the lowest pair, eV": {"r²SCAN": 0.26, "PBEsol": 0.39, "RPBE": 0.22, "optB86b-vdW": 0.24}, "activation energy at a fixed concentration of vacancies, eV": {"r²SCAN": 1.26, "PBEsol": 1.02, "RPBE": 1.09, "optB86b-vdW": 1.1}, "r²SCAN binding energy of a pair 4.6 Å apart, eV": 0.2, "the path's highest hop that moves the guest": {"in which": "an atom of Si moves 2.85 Å and the guest moves 1.12 Å", "its top over the lowest pair, eV": {"r²SCAN": 1.52, "PBEsol": 1.41, "RPBE": 1.31, "optB86b-vdW": 1.34}}, "directions": "That barrier is for travel in all three dimensions.", "agreement": "r²SCAN, PBEsol, RPBE and optB86b-vdW put the migration barrier from 1.31 to 1.52 eV, a spread of 14% of r²SCAN's value."}, "rates": {"about": "Each is log₁₀ of a rate in s⁻¹, as ν exp(−E/kT) with that functional's energy. ν is 3.9 THz, the frequency in a sine-shaped well of the limiting hop's r²SCAN height, length and mass. That leaves out the entropy and the number of equivalent hops, which can add two or more decades, and an error of 0.1 eV is 0.75 decades at 400 °C.", "one pair's passages over the highest saddle": {"100 °C": {"r²SCAN": -7.9, "PBEsol": -6.5, "RPBE": -5.2, "optB86b-vdW": -5.5}, "400 °C": {"r²SCAN": 1.2, "PBEsol": 2.0, "RPBE": 2.8, "optB86b-vdW": 2.6}, "800 °C": {"r²SCAN": 5.5, "PBEsol": 6.0, "RPBE": 6.4, "optB86b-vdW": 6.3}}}, "the lowest form, in r²SCAN": {"form": "The guest is on a site of Si, 0.49 Å from its centre. Empty or shared sites: Co (1.9 Å from the guest), Si (2.3 Å from the guest). An atom of Co (3.9 Å from the guest) lies off the sites, 2.31 Å from an atom of Si.", "guest's nearest atoms' distances, Å": {"Co": [2.44, 2.57, 2.57], "Si": [2.65, 2.65, 2.91, 2.91, 3.06]}, "guest's Bader charge, e": 0.48, "guest's Bader volume, Å³": 19.6, "guest's moment, μB": 0.0, "relaxation volume, Å³": 2.2, "atoms around the guest (x y z from it, Å)": "Co 1.54 -1.54 1.10; Co 1.53 1.16 -1.71; Co -1.16 -1.53 -1.71; Si 0.24 2.60 -0.46; Si -2.59 -0.24 -0.47; Si 0.21 -2.88 -0.37; Si 2.88 -0.21 -0.37; Si 0.20 -0.20 -3.05; Si -2.48 -0.25 2.22; Si 0.25 2.49 2.22"}, "the highest saddle, in r²SCAN": {"on a hop in which": "an atom of Si moves 2.85 Å and the guest moves 1.12 Å", "guest's nearest atoms' distances, Å": {"Co": [2.47, 2.52, 2.52], "Si": [2.66, 2.67, 2.69, 2.86, 2.87, 2.95]}, "guest's Bader charge, e": 0.4, "guest's Bader volume, Å³": 18.5, "guest's moment, μB": 0.0, "relaxation volume, Å³": 2.3, "atoms around the guest (x y z from it, Å)": "Co 1.19 -1.54 1.52; Co -1.61 -1.51 -1.21; Co -1.60 1.21 1.52; Si 2.37 0.44 -1.12; Si -0.39 -0.29 -2.63; Si -0.38 2.65 0.24; Si -0.24 -0.17 2.84; Si -0.24 -2.86 0.15; Si -2.94 -0.16 0.16"}, "path": {"about": "Energies here are r²SCAN's with the quicker settings, over form A, which is the lowest with the final ones. These hops can be repeated without end, and each round advances the guest by 1.88 Å along [0 1 -1] on average.", "forms": {"A": {"energy, eV": 0.0, "form": "The guest is on a site of Si, 0.49 Å from its centre. Empty or shared sites: Co (1.9 Å from the guest), Si (2.3 Å from the guest). An atom of Co (3.9 Å from the guest) lies off the sites, 2.31 Å from an atom of Si."}, "B": {"energy, eV": 0.08, "form": "The guest is on a site of Si, 0.13 Å from its centre. Empty site: Si (2.5 Å from the guest)."}, "C": {"energy, eV": 0.27, "form": "The guest lies off the sites, 1.38 Å from the nearest. Empty or shared sites: Si (1.4 Å from the guest), Si (1.4 Å from the guest), Co (1.4 Å from the guest). An atom of Co (3.7 Å from the guest) lies off the sites, 2.33 Å from an atom of Si."}, "D": {"energy, eV": 0.28, "form": "The guest is on a site of Si, 0.36 Å from its centre. Empty or shared sites: Co (1.9 Å from the guest), Si (3.5 Å from the guest). An atom of Co (4.1 Å from the guest) lies off the sites, 2.32 Å from an atom of Si."}, "E": {"energy, eV": 0.3, "form": "The guest is on a site of Si, 0.34 Å from its centre. Empty or shared sites: Co (2.0 Å from the guest), Si (4.3 Å from the guest). An atom of Co (4.1 Å from the guest) lies off the sites, 2.33 Å from an atom of Si."}}, "hops": [{"from": "A", "to": "B", "in which": "an atom of Co moves 2.49 Å", "top, eV": 0.92}, {"from": "B", "to": "C", "in which": "an atom of Co moves 2.48 Å and the guest moves 1.29 Å", "top, eV": 1.18}, {"from": "C", "to": "D", "in which": "an atom of Si moves 2.85 Å and the guest moves 1.12 Å", "top, eV": 1.5}, {"from": "D", "to": "E", "in which": "an atom of Si moves 2.66 Å", "top, eV": 0.89}, {"from": "E", "to": "D", "in which": "an atom of Si moves 2.66 Å", "top, eV": 0.89}, {"from": "D", "to": "C", "in which": "an atom of Si moves 2.85 Å and the guest moves 1.12 Å", "top, eV": 1.5}, {"from": "C", "to": "B", "in which": "an atom of Co moves 2.48 Å and the guest moves 1.29 Å", "top, eV": 1.18}, {"from": "B", "to": "A", "in which": "an atom of Co moves 2.49 Å", "top, eV": 0.92}]}, "notes_on_the_results": {"doubts": ["The final run for another saddle fell 0.06 eV into another electronic or magnetic state, and the atoms weren't relaxed again.", "The host's atoms are arranged otherwise in the lowest pair than round the lone vacancy. The other methods take r²SCAN's choice for each, which may itself make their binding energies differ."]}, "run_times": ["r²SCAN relaxation of the perfect supercell, in our DFT code (192 atoms): 121 s on 16 vCPUs (AMD EPYC).", "r²SCAN single points at the full cutoff, on the fine mesh with a search for lower electronic states, and on the coarse mesh, in our DFT code, 9 runs (191 to 192 atoms): 802 to 1,511 s each on 32 vCPUs (AMD EPYC).", "single points in PBEsol, RPBE, optB86b-vdW, in our DFT code, 3 runs (191 to 192 atoms): 211 to 368 s each on 8 vCPUs (AMD EPYC).", "relaxations of a reference crystal or molecule in each functional, in our DFT code, 8 runs (2 to 8 atoms): 6 to 29 s each on 8 vCPUs (AMD EPYC).", "a search for forms and paths with the learned potential PET-OMat-S 1.0, which only proposes structures (191 atoms): 2,855 s on 8 vCPUs (AMD EPYC).", "a stretch of the search for the lowest path, which is many r²SCAN relaxations and elastic bands, in our DFT code, 3 runs (191 atoms): 1,727 to 3,061 s each on 16 vCPUs (AMD EPYC).", "single points in PBEsol, RPBE, optB86b-vdW, in our DFT code (191 atoms): 3,543 s on 16 vCPUs (Intel Xeon 6975P-C).", "a search for single sites' forms with the learned potential PET-OMat-S 1.0, which only proposes structures, 2 runs (191 to 192 atoms): 68 to 312 s each on 4 vCPUs (AMD EPYC, Intel Xeon).", "r²SCAN relaxations of one site, in our DFT code, 2 runs (191 to 192 atoms): 192 to 213 s each on 8 vCPUs (AMD EPYC)."]}